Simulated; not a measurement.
{"formula": "Sc4CuC2S", "space_group": "P-6m2", "property": "Bader charges", "method": {"name": "r²SCAN, with Bader's analysis of the density", "program": "our DFT code", "known_error": "In our tests on over 100 crystals, our DFT code's and VASP's mean charges of an element differed by 0.01 e in the median, and by about 0.3 e at most, in perchlorates, where our DFT code's match a calculation with all the electrons."}, "notes": ["Sites are numbered by element in the order of the structure's list, and are given only where an element's atoms differ by 0.05 e or more.", "A Bader charge is not an oxidation state: in a salt it's usually smaller, and in an alloy it also counts how the atoms share the space.", "Our own script averages the atoms' charges, and gives any maximum of the density on a bond between two like atoms of a non-metal or metalloid to those atoms.", "Electrons between the atoms, as in an electride, count as an atom's unless the density has a maximum there."], "structure": {"cell": {"a": 3.423, "c": 12.278}, "sites": [["Sc", "2g", 0, 0, 0.3573], ["Sc", "2h", "1/3", "2/3", 0.1602], ["Cu", "1a", 0, 0, 0], ["C", "2i", "2/3", "1/3", 0.2557], ["S", "1d", "1/3", "2/3", 0.5]], "relaxed_in": "r²SCAN", "starting_structure": "a calculated one from the Open Quantum Materials Database"}, "values": {"mean_charges_e": {"Sc": 1.7, "Cu": -1.01, "C": -2.2, "S": -1.4}, "charges_of_unlike_sites_e": {"Sc1": 1.76, "Sc2": 1.65}, "mean_basin_volumes_Å3": {"Sc": 10.2, "Cu": 24.1, "C": 18.2, "S": 23.2}}, "ground_state": {"method": "r²SCAN", "program": "our DFT code", "energy_above_hull_meV_per_atom": 95, "magnetic_order": "none"}, "run_times": {"this_property": ["Our DFT code, r²SCAN single point with Bader charges (8 atoms, 900 k-points): 32 s on 4 vCPUs (Intel Xeon)."]}}